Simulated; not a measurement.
{"formula": "Pt3Zn", "space_group": "Cmmm", "property": "Bader charges", "method": {"name": "r²SCAN, with Bader's analysis of the density", "program": "our DFT code", "known_error": "In our tests on over 100 crystals, our DFT code's and VASP's mean charges of an element differed by 0.01 e in the median, and by about 0.3 e at most, in perchlorates, where our DFT code's match a calculation with all the electrons."}, "notes": ["Sites are numbered by element in the order of the structure's list, and are given only where an element's atoms differ by 0.05 e or more.", "A Bader charge is not an oxidation state: in a salt it's usually smaller, and in an alloy it also counts how the atoms share the space.", "Our own script averages the atoms' charges, and gives any maximum of the density on a bond between two like atoms of a non-metal or metalloid to those atoms.", "Electrons between the atoms, as in an electride, count as an atom's unless the density has a maximum there.", "The values leave out spin–orbit coupling."], "values": {"mean_charges_e": {"Pt": -0.24, "Zn": 0.73}, "charges_of_unlike_sites_e": {"Pt1": -0.13, "Pt2": -0.3}, "mean_basin_volumes_Å3": {"Pt": 16.3, "Zn": 10.2}}, "structure": {"cell": {"a": 5.6, "b": 7.56, "c": 2.797}, "sites": [["Pt", "2a", 0, 0, 0], ["Pt", "4f", 0.25, 0.25, 0.5], ["Zn", "2b", 0.5, 0, 0]], "relaxed_in": "r²SCAN", "starting_structure": "a calculated one from the Alexandria database"}, "ground_state": {"method": "r²SCAN", "program": "our DFT code", "energy_above_hull_meV_per_atom": 0, "magnetic_order": "none"}, "run_times": {"this_property": ["Our DFT code, r²SCAN single point with Bader charges (4 atoms, 3,456 k-points): 48 s on 4 vCPUs (Intel Xeon)."]}}